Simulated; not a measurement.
{"material": "amorphous Ge₀.₇Ta₀.₃O₂.₁₅ on Ge", "family": "amorphous insulators on silicon, germanium and other cubic channels", "design": {"channel": "Ge", "host": "Ge", "guest": "Ta", "share": 0.3, "nitrogen": 0}, "what": "one periodic stack of amorphous Ge₀.₇Ta₀.₃O₂.₁₅ and Ge(001), with two interfaces", "formula": "Ta12Ge116O102", "method": "A stack is periodic, with two abrupt interfaces on Ge(001), and has no native oxide, interlayer, hydrogen or fixed charge. The insulator has just enough extra anions to take the electrons of the faces' cut bonds. The insulator was melted and quenched between the faces by the learned potential PET-MAD, with every mass set to 25 u, under restraints that keep the channel whole, its back bonds free of anions, the anions apart and the film unpolarised. Then r²SCAN relaxed it for up to about eight steps at one k-point, with the channel's inner planes held, and lined up the two sides by the potentials at their atoms. The insulator's edges are medians over 6 cells of the glass alone, which PET-MAD quenched and r²SCAN relaxed. They are from PBE0 with 1/ε∞ of exact exchange, in one snapshot of PET-MAD's zero-point and 300 K vibrations. The channel's edges are HSE06's at r²SCAN's lattice, with the valence edge raised as spin–orbit coupling raises r²SCAN's. The code is our DFT code, but for the channel's lattice and spin–orbit shift and the glass's ε∞, which are VASP's.", "check_against_measurements": {"summary": "This method failed its check, against internal photoemission from one group on 12 channels and photoemission from seven groups on silicon. Between channels, a change in the insulator's conduction edge over the channel's valence edge was 0.68 eV off (root mean square), where 0.5 was allowed and predicting no change gives 0.70. A change of insulator was 0.69 eV off for electrons, against 0.64, and 0.87 for holes, against 0.92. Without silica, both were about twice as far off as predicting no change. Against internal photoemission, the conduction edges of insulators other than silica lay 0.5 eV too low on silicon, on average, and 0.5 eV too high on germanium. Barriers for holes were 0.7 eV too high on average, and Al₂O₃'s and HfO₂'s on silicon 0.9 to 2.3 eV too high. Nine of the alloy channels weren't compared, SiGe among them. The channel's gap, which the barrier for electrons subtracts, is unchecked, as are the density, the permittivity and the bonds.", "properties": {}}, "caveats": ["The potential feels no long-range field, and it sets where the ions near the interface end up, and so the interface's dipole. Melting eight pairs again in r²SCAN moved their mean barriers by up to 0.7 eV, and the standard errors leave that out.", "A stack has a gap if r²SCAN gives it over 0.3 eV at its one k-point. The others are averaged in, and the mean is unsound if they are the majority.", "By our own rule, a cell is partly crystallised if its cations' strongest Bragg peak is over half a perfect crystal's. Glassy ones have 0.15 to 0.4 of it, and some lie between.", "The hybrid's gaps of these glasses can miss those of real films by about 2 eV either way. Silica's is 9.9 eV against a measured 8.9 (Afanas'ev and Stesmans, 2000)."], "this_stack": {"electron_barrier_ev": 2.007, "hole_barrier_ev": 4.204, "r2scan_gap_at_one_k_point_ev": 0.264}, "mean_of_all_stacks": {"electron_barrier_ev": 1.732, "hole_barrier_ev": 4.478, "percent_with_a_gap": 80.0}, "partly_crystallised": false, "strongest_bragg_peak_of_the_cations": 0.235, "mean_atom_of_the_channel_faces": {"bonds_to_insulator_anions": 2.312, "bonds_to_insulator_cations": 0.062, "bonds_along_the_face": 0.0, "share_with_under_four_bonds": 0.0}, "largest_force_left_ev_angstrom": 0.116, "quench_ps": 14.4, "structure_from_learned_potential": {"lattice_angstrom": [[11.361, 0.0, 0.0], [0.0, 11.361, 0.0], [0.0, 0.0, 32.545]], "sites_fractional": [["Ge", 0.05, 0.0337, 0.4364], ["Ge", 0.2706, 0.2514, 0.4464], ["Ge", 0.0376, 0.5086, 0.4513], ["Ge", 0.2289, 0.7342, 0.4397], ["Ge", 0.5085, 0.0118, 0.4259], ["Ge", 0.7507, 0.2163, 0.4433], ["Ge", 0.486, 0.466, 0.4304], ["Ge", 0.7526, 0.7505, 0.4426], ["Ge", 0.1332, 0.3704, 0.3987], ["Ge", 0.3691, 0.1372, 0.3906], ["Ge", 0.1334, 0.878, 0.3932], ["Ge", 0.3708, 0.6179, 0.3944], ["Ge", 0.6368, 0.358, 0.3919], ["Ge", 0.8866, 0.1185, 0.393], ["Ge", 0.6276, 0.862, 0.392], ["Ge", 0.8841, 0.614, 0.3989], ["Ge", 0.0022, 0.2553, 0.3514], ["Ge", 0.2529, 0.0013, 0.3489], ["Ge", 0.997, 0.7502, 0.3522], ["Ge", 0.244, 0.4984, 0.3504], ["Ge", 0.5019, 0.2519, 0.3477], ["Ge", 0.7514, 0.9975, 0.3502], ["Ge", 0.4941, 0.7454, 0.35], ["Ge", 0.7519, 0.5019, 0.3514], ["Ge", 0.125, 0.125, 0.3054], ["Ge", 0.375, 0.375, 0.3054], ["Ge", 0.125, 0.625, 0.3054], ["Ge", 0.375, 0.875, 0.3054], ["Ge", 0.625, 0.125, 0.3054], ["Ge", 0.875, 0.375, 0.3054], ["Ge", 0.625, 0.625, 0.3054], ["Ge", 0.875, 0.875, 0.3054], ["Ge", 0.0, 0.0, 0.2618], ["Ge", 0.25, 0.25, 0.2618], ["Ge", 0.0, 0.5, 0.2618], ["Ge", 0.25, 0.75, 0.2618], ["Ge", 0.5, 0.0, 0.2618], ["Ge", 0.75, 0.25, 0.2618], ["Ge", 0.5, 0.5, 0.2618], ["Ge", 0.75, 0.75, 0.2618], ["Ge", 0.125, 0.375, 0.2182], ["Ge", 0.375, 0.125, 0.2182], ["Ge", 0.125, 0.875, 0.2182], ["Ge", 0.375, 0.625, 0.2182], ["Ge", 0.625, 0.375, 0.2182], ["Ge", 0.875, 0.125, 0.2182], ["Ge", 0.625, 0.875, 0.2182], ["Ge", 0.875, 0.625, 0.2182], ["Ge", 0.0, 0.25, 0.1745], ["Ge", 0.25, 0.0, 0.1745], ["Ge", 0.0, 0.75, 0.1745], ["Ge", 0.25, 0.5, 0.1745], ["Ge", 0.5, 0.25, 0.1745], ["Ge", 0.75, 0.0, 0.1745], ["Ge", 0.5, 0.75, 0.1745], ["Ge", 0.75, 0.5, 0.1745], ["Ge", 0.125, 0.125, 0.1309], ["Ge", 0.375, 0.375, 0.1309], ["Ge", 0.125, 0.625, 0.1309], ["Ge", 0.375, 0.875, 0.1309], ["Ge", 0.625, 0.125, 0.1309], ["Ge", 0.875, 0.375, 0.1309], ["Ge", 0.625, 0.625, 0.1309], ["Ge", 0.875, 0.875, 0.1309], ["Ge", 0.9981, 0.0, 0.0891], ["Ge", 0.2524, 0.2494, 0.0885], ["Ge", 0.0019, 0.5001, 0.0861], ["Ge", 0.2569, 0.7438, 0.086], ["Ge", 0.5033, 0.9981, 0.085], ["Ge", 0.7488, 0.2508, 0.0864], ["Ge", 0.4934, 0.5057, 0.085], ["Ge", 0.7446, 0.7593, 0.0879], ["Ge", 0.1408, 0.3814, 0.0442], ["Ge", 0.3776, 0.1283, 0.0435], ["Ge", 0.1257, 0.8719, 0.0493], ["Ge", 0.3732, 0.6279, 0.0348], ["Ge", 0.6248, 0.3814, 0.044], ["Ge", 0.8706, 0.118, 0.0449], ["Ge", 0.6325, 0.8823, 0.0388], ["Ge", 0.8807, 0.644, 0.0477], ["Ge", 0.0375, 0.2134, 0.0095], ["Ge", 0.2379, 0.0008, 0.0065], ["Ge", 0.9861, 0.7868, 0.0011], ["Ge", 0.2512, 0.4979, 0.984], ["Ge", 0.4714, 0.2863, 0.001], ["Ge", 0.7776, 0.9968, 0.9871], ["Ge", 0.5376, 0.7278, 0.9911], ["Ge", 0.7491, 0.5248, 0.0084], ["O", 0.8096, 0.5886, 0.6306], ["Ge", 0.8668, 0.3455, 0.6768], ["O", 0.7695, 0.8407, 0.7851], ["O", 0.0547, 0.7284, 0.9566], ["Ge", 0.1341, 0.5295, 0.5386], ["O", 0.3344, 0.0367, 0.8247], ["Ge", 0.9806, 0.7074, 0.9093], ["O", 0.1119, 0.5757, 0.7382], ["O", 0.4923, 0.2132, 0.8574], ["Ta", 0.2128, 0.7861, 0.5454], ["O", 0.4113, 0.0499, 0.9105], ["Ge", 0.1306, 0.1939, 0.6832], ["O", 0.9273, 0.805, 0.652], ["O", 0.3752, 0.4756, 0.6101], ["O", 0.9111, 0.9802, 0.5585], ["O", 0.7402, 0.3432, 0.4747], ["Ge", 0.4119, 0.523, 0.5606], ["O", 0.8133, 0.4752, 0.7757], ["O", 0.4434, 0.5878, 0.8677], ["Ge", 0.0176, 0.8049, 0.8192], ["O", 0.1087, 0.4661, 0.9633], ["Ge", 0.315, 0.8815, 0.8275], ["O", 0.8417, 0.765, 0.9186], ["O", 0.4546, 0.4017, 0.5316], ["O", 0.7149, 0.5032, 0.5367], ["Ge", 0.6082, 0.3007, 0.6933], ["Ge", 0.0451, 0.04, 0.5742], ["Ge", 0.8214, 0.4191, 0.5121], ["O", 0.1349, 0.0799, 0.7704], ["Ta", 0.9653, 0.4221, 0.9342], ["O", 0.1876, 0.2687, 0.6361], ["O", 0.4268, 0.8262, 0.7967], ["O", 0.7693, 0.136, 0.9594], ["Ta", 0.7669, 0.9718, 0.8199], ["O", 0.1517, 0.9352, 0.5569], ["Ge", 0.1146, 0.9353, 0.7502], ["O", 0.3298, 0.8348, 0.8787], ["O", 0.8802, 0.2288, 0.7129], ["O", 0.8851, 0.3336, 0.5501], ["O", 0.9465, 0.1019, 0.8994], ["O", 0.3274, 0.7779, 0.5882], ["Ge", 0.3383, 0.9917, 0.7018], ["O", 0.1292, 0.4493, 0.4936], ["O", 0.269, 0.4303, 0.6827], ["O", 0.074, 0.3358, 0.8912], ["O", 0.9682, 0.6518, 0.8035], ["O", 0.3066, 0.5719, 0.9386], ["Ta", 0.1937, 0.5706, 0.6877], ["O", 0.9153, 0.4791, 0.7027], ["O", 0.1513, 0.1785, 0.8544], ["O", 0.8058, 0.7046, 0.7144], ["Ta", 0.4066, 0.2157, 0.9077], ["Ge", 0.8181, 0.1793, 0.9107], ["O", 0.7208, 0.3432, 0.6595], ["O", 0.7275, 0.1559, 0.8659], ["O", 0.8233, 0.0931, 0.7824], ["O", 0.6879, 0.9712, 0.5244], ["O", 0.2462, 0.8866, 0.7266], ["Ta", 0.9, 0.6433, 0.6684], ["Ge", 0.3242, 0.5191, 0.8892], ["O", 0.8281, 0.136, 0.486], ["Ge", 0.6199, 0.6005, 0.5123], ["O", 0.0848, 0.6795, 0.547], ["Ta", 0.8517, 0.9847, 0.5037], ["O", 0.6435, 0.1685, 0.718], ["O", 0.3825, 0.3693, 0.4515], ["O", 0.068, 0.5944, 0.6536], ["O", 0.1628, 0.9994, 0.9077], ["Ge", 0.3042, 0.8049, 0.641], ["O", 0.0018, 0.8414, 0.7647], ["O", 0.9186, 0.9153, 0.8375], ["O", 0.1011, 0.6537, 0.4536], ["O", 0.2547, 0.2094, 0.932], ["O", 0.2803, 0.5887, 0.5422], ["O", 0.2645, 0.7925, 0.4914], ["O", 0.5899, 0.8335, 0.7309], ["O", 0.915, 0.9189, 0.9857], ["O", 0.5892, 0.5425, 0.8021], ["O", 0.4667, 0.972, 0.4779], ["O", 0.1239, 0.0936, 0.9842], ["O", 0.6711, 0.6564, 0.8768], ["O", 0.3115, 0.6788, 0.6724], ["O", 0.6094, 0.0046, 0.7977], ["Ge", 0.6313, 0.2704, 0.8485], ["O", 0.8571, 0.4607, 0.9764], ["Ge", 0.226, 0.1332, 0.8085], ["O", 0.8264, 0.881, 0.4582], ["O", 0.6179, 0.1182, 0.4535], ["Ge", 0.745, 0.8367, 0.7317], ["O", 0.137, 0.1564, 0.4465], ["O", 0.0998, 0.4391, 0.5798], ["O", 0.6939, 0.9172, 0.9519], ["O", 0.6811, 0.9067, 0.8677], ["O", 0.6599, 0.2954, 0.797], ["O", 0.6283, 0.4066, 0.8748], ["O", 0.0074, 0.2536, 0.9576], ["Ge", 0.6642, 0.4358, 0.7746], ["O", 0.2055, 0.5245, 0.8534], ["Ta", 0.6806, 0.7987, 0.91], ["O", 0.0706, 0.1878, 0.5634], ["O", 0.8422, 0.3297, 0.908], ["Ta", 0.9696, 0.5248, 0.7695], ["O", 0.6529, 0.6193, 0.9808], ["O", 0.0161, 0.9823, 0.4861], ["O", 0.3668, 0.2438, 0.5861], ["O", 0.0452, 0.9884, 0.704], ["Ta", 0.1016, 0.1536, 0.9144], ["O", 0.0448, 0.4125, 0.8028], ["O", 0.3976, 0.9125, 0.6597], ["Ge", 0.3038, 0.9406, 0.9166], ["O", 0.4382, 0.0294, 0.7395], ["O", 0.2561, 0.284, 0.8005], ["O", 0.1558, 0.8373, 0.6398], ["O", 0.597, 0.4216, 0.7272], ["O", 0.0323, 0.041, 0.6278], ["O", 0.3558, 0.3793, 0.9851], ["O", 0.5148, 0.2504, 0.9488], ["Ge", 0.5869, 0.5467, 0.856], ["Ge", 0.0326, 0.913, 0.6579], ["Ge", 0.0043, 0.3167, 0.5835], ["Ta", 0.1632, 0.3656, 0.8423], ["O", 0.3266, 0.3623, 0.8815], ["O", 0.955, 0.3121, 0.6345], ["O", 0.5405, 0.5604, 0.469], ["O", 0.6971, 0.7216, 0.4932], ["O", 0.1726, 0.8593, 0.8077], ["O", 0.3008, 0.2082, 0.4994], ["O", 0.2757, 0.1194, 0.6833], ["O", 0.7912, 0.9715, 0.7089], ["O", 0.5296, 0.7661, 0.9386], ["O", 0.3036, 0.9049, 0.969], ["O", 0.518, 0.6309, 0.5521], ["O", 0.9565, 0.5563, 0.9011], ["O", 0.533, 0.1663, 0.5354], ["O", 0.0656, 0.7577, 0.8693], ["Ge", 0.5756, 0.0525, 0.5043], ["Ge", 0.4061, 0.2553, 0.5342], ["Ge", 0.5165, 0.9224, 0.7672], ["O", 0.4752, 0.2859, 0.6673], ["Ta", 0.341, 0.3266, 0.6354], ["Ge", 0.7852, 0.1155, 0.7308], ["O", 0.9132, 0.5186, 0.4862]]}, "structure_after_r2scan": {"lattice_angstrom": [[11.361, 0.0, 0.0], [0.0, 11.361, 0.0], [0.0, 0.0, 32.545]], "sites_fractional": [["Ge", 0.0439, 0.0373, 0.4348], ["Ge", 0.2723, 0.2495, 0.4443], ["Ge", 0.0487, 0.5108, 0.4506], ["Ge", 0.231, 0.7378, 0.4391], ["Ge", 0.5078, 0.0143, 0.4245], ["Ge", 0.7574, 0.2288, 0.44], ["Ge", 0.4833, 0.4706, 0.4285], ["Ge", 0.7525, 0.7551, 0.444], ["Ge", 0.1318, 0.3706, 0.3963], ["Ge", 0.3697, 0.1356, 0.3882], ["Ge", 0.1326, 0.8802, 0.3939], ["Ge", 0.3684, 0.6209, 0.3937], ["Ge", 0.6356, 0.362, 0.3928], ["Ge", 0.884, 0.1216, 0.3922], ["Ge", 0.6271, 0.8626, 0.392], ["Ge", 0.8801, 0.6173, 0.3998], ["Ge", 0.002, 0.2545, 0.3502], ["Ge", 0.251, 0.0006, 0.3483], ["Ge", 0.9975, 0.7494, 0.3529], ["Ge", 0.2442, 0.499, 0.3498], ["Ge", 0.5042, 0.2532, 0.3479], ["Ge", 0.752, 0.9974, 0.3502], ["Ge", 0.4952, 0.7453, 0.3497], ["Ge", 0.7536, 0.5008, 0.3518], ["Ge", 0.125, 0.125, 0.3054], ["Ge", 0.375, 0.375, 0.3054], ["Ge", 0.125, 0.625, 0.3054], ["Ge", 0.375, 0.875, 0.3054], ["Ge", 0.625, 0.125, 0.3054], ["Ge", 0.875, 0.375, 0.3054], ["Ge", 0.625, 0.625, 0.3054], ["Ge", 0.875, 0.875, 0.3054], ["Ge", 0.0, 0.0, 0.2618], ["Ge", 0.25, 0.25, 0.2618], ["Ge", 0.0, 0.5, 0.2618], ["Ge", 0.25, 0.75, 0.2618], ["Ge", 0.5, 0.0, 0.2618], ["Ge", 0.75, 0.25, 0.2618], ["Ge", 0.5, 0.5, 0.2618], ["Ge", 0.75, 0.75, 0.2618], ["Ge", 0.125, 0.375, 0.2182], ["Ge", 0.375, 0.125, 0.2182], ["Ge", 0.125, 0.875, 0.2182], ["Ge", 0.375, 0.625, 0.2182], ["Ge", 0.625, 0.375, 0.2182], ["Ge", 0.875, 0.125, 0.2182], ["Ge", 0.625, 0.875, 0.2182], ["Ge", 0.875, 0.625, 0.2182], ["Ge", 0.0, 0.25, 0.1745], ["Ge", 0.25, 0.0, 0.1745], ["Ge", 0.0, 0.75, 0.1745], ["Ge", 0.25, 0.5, 0.1745], ["Ge", 0.5, 0.25, 0.1745], ["Ge", 0.75, 0.0, 0.1745], ["Ge", 0.5, 0.75, 0.1745], ["Ge", 0.75, 0.5, 0.1745], ["Ge", 0.125, 0.125, 0.1309], ["Ge", 0.375, 0.375, 0.1309], ["Ge", 0.125, 0.625, 0.1309], ["Ge", 0.375, 0.875, 0.1309], ["Ge", 0.625, 0.125, 0.1309], ["Ge", 0.875, 0.375, 0.1309], ["Ge", 0.625, 0.625, 0.1309], ["Ge", 0.875, 0.875, 0.1309], ["Ge", 0.9976, 0.9997, 0.0893], ["Ge", 0.2524, 0.2491, 0.0883], ["Ge", 0.0037, 0.4977, 0.0865], ["Ge", 0.2587, 0.7418, 0.0863], ["Ge", 0.5041, 0.9961, 0.0853], ["Ge", 0.7507, 0.2495, 0.0867], ["Ge", 0.4938, 0.5044, 0.0848], ["Ge", 0.7456, 0.758, 0.0877], ["Ge", 0.1389, 0.3776, 0.0431], ["Ge", 0.3772, 0.1257, 0.0434], ["Ge", 0.1238, 0.8678, 0.0497], ["Ge", 0.3716, 0.6235, 0.0335], ["Ge", 0.6262, 0.3792, 0.0434], ["Ge", 0.8688, 0.1151, 0.0443], ["Ge", 0.632, 0.8804, 0.0382], ["Ge", 0.8819, 0.6399, 0.0476], ["Ge", 0.0351, 0.2094, 0.0103], ["Ge", 0.2357, 0.998, 0.0075], ["Ge", 0.9858, 0.7819, 0.0011], ["Ge", 0.2497, 0.4873, 0.9856], ["Ge", 0.4725, 0.282, 0.0018], ["Ge", 0.7743, 0.9896, 0.9893], ["Ge", 0.5365, 0.7255, 0.9921], ["Ge", 0.7482, 0.5247, 0.0079], ["O", 0.8186, 0.5819, 0.6285], ["Ge", 0.8704, 0.3376, 0.6769], ["O", 0.7712, 0.8311, 0.7845], ["O", 0.054, 0.7217, 0.9565], ["Ge", 0.1144, 0.5322, 0.5339], ["O", 0.3353, 0.0266, 0.8251], ["Ge", 0.9803, 0.6989, 0.9095], ["O", 0.1143, 0.5646, 0.7387], ["O", 0.4888, 0.2044, 0.8583], ["Ta", 0.2137, 0.78, 0.5457], ["O", 0.4088, 0.0414, 0.911], ["Ge", 0.1383, 0.1932, 0.6824], ["O", 0.9348, 0.7959, 0.6514], ["O", 0.3818, 0.4745, 0.6091], ["O", 0.9043, 0.9836, 0.5575], ["O", 0.8117, 0.3653, 0.4631], ["Ge", 0.403, 0.5287, 0.5593], ["O", 0.8177, 0.4624, 0.7749], ["O", 0.4382, 0.5752, 0.8655], ["Ge", 0.0217, 0.7956, 0.819], ["O", 0.109, 0.4591, 0.9605], ["Ge", 0.3161, 0.8719, 0.8288], ["O", 0.8406, 0.754, 0.9187], ["O", 0.4349, 0.4126, 0.5262], ["O", 0.7115, 0.4878, 0.5302], ["Ge", 0.6121, 0.2949, 0.6933], ["Ge", 0.0424, 0.0344, 0.5732], ["Ge", 0.8384, 0.4193, 0.5126], ["O", 0.1356, 0.0719, 0.7713], ["Ta", 0.9636, 0.4162, 0.934], ["O", 0.1951, 0.2619, 0.6342], ["O", 0.4281, 0.8176, 0.7976], ["O", 0.7668, 0.1294, 0.9605], ["Ta", 0.769, 0.9613, 0.82], ["O", 0.1467, 0.9299, 0.5557], ["Ge", 0.1159, 0.9295, 0.7499], ["O", 0.3282, 0.8263, 0.8801], ["O", 0.8838, 0.2193, 0.7122], ["O", 0.878, 0.3268, 0.5525], ["O", 0.9444, 0.0931, 0.9002], ["O", 0.3329, 0.781, 0.588], ["Ge", 0.3409, 0.9876, 0.7027], ["O", 0.1641, 0.4688, 0.4875], ["O", 0.2728, 0.4261, 0.6804], ["O", 0.0703, 0.3239, 0.8912], ["O", 0.9706, 0.6435, 0.8036], ["O", 0.3068, 0.566, 0.9399], ["Ta", 0.1988, 0.5662, 0.6885], ["O", 0.9187, 0.4717, 0.7015], ["O", 0.1525, 0.1687, 0.8557], ["O", 0.805, 0.6994, 0.7122], ["Ta", 0.4064, 0.2073, 0.9096], ["Ge", 0.8159, 0.1711, 0.912], ["O", 0.7248, 0.3383, 0.6594], ["O", 0.7255, 0.1466, 0.8671], ["O", 0.8249, 0.0838, 0.7822], ["O", 0.6804, 0.9769, 0.5221], ["O", 0.2472, 0.8818, 0.7259], ["Ta", 0.9037, 0.635, 0.668], ["Ge", 0.3215, 0.5122, 0.8909], ["O", 0.8113, 0.1469, 0.486], ["Ge", 0.619, 0.596, 0.5105], ["O", 0.0777, 0.6846, 0.5448], ["Ta", 0.8448, 0.9954, 0.5032], ["O", 0.6468, 0.1612, 0.7169], ["O", 0.394, 0.357, 0.4473], ["O", 0.0742, 0.59, 0.6542], ["O", 0.1604, 0.9908, 0.9087], ["Ge", 0.3089, 0.8033, 0.6407], ["O", 0.0064, 0.831, 0.7638], ["O", 0.922, 0.9069, 0.836], ["O", 0.0966, 0.661, 0.4467], ["O", 0.2536, 0.2004, 0.9327], ["O", 0.2671, 0.5944, 0.5469], ["O", 0.2657, 0.7873, 0.4914], ["O", 0.5895, 0.8261, 0.731], ["O", 0.9121, 0.9109, 0.9858], ["O", 0.596, 0.5351, 0.8031], ["O", 0.4624, 0.9799, 0.4763], ["O", 0.1205, 0.0887, 0.9845], ["O", 0.6663, 0.6464, 0.8787], ["O", 0.3133, 0.677, 0.6721], ["O", 0.6126, 0.9964, 0.7973], ["Ge", 0.6289, 0.2601, 0.85], ["O", 0.856, 0.4602, 0.9753], ["Ge", 0.2265, 0.124, 0.81], ["O", 0.8306, 0.8824, 0.4598], ["O", 0.6165, 0.1202, 0.4491], ["Ge", 0.7448, 0.8297, 0.7313], ["O", 0.1377, 0.159, 0.4385], ["O", 0.0971, 0.4327, 0.5746], ["O", 0.6964, 0.9123, 0.9506], ["O", 0.6846, 0.8935, 0.8667], ["O", 0.6608, 0.286, 0.7986], ["O", 0.6228, 0.3967, 0.876], ["O", 0.0049, 0.2476, 0.958], ["Ge", 0.6678, 0.4257, 0.776], ["O", 0.203, 0.5164, 0.8552], ["Ta", 0.6798, 0.7908, 0.9113], ["O", 0.0688, 0.1826, 0.5627], ["O", 0.8407, 0.3212, 0.9079], ["Ta", 0.9742, 0.5146, 0.7709], ["O", 0.6567, 0.623, 0.9798], ["O", 0.0096, 0.0047, 0.4862], ["O", 0.3714, 0.2461, 0.5833], ["O", 0.0471, 0.9836, 0.7036], ["Ta", 0.0987, 0.1454, 0.916], ["O", 0.0482, 0.4036, 0.8037], ["O", 0.4005, 0.9114, 0.6601], ["Ge", 0.3013, 0.9325, 0.918], ["O", 0.4397, 0.0225, 0.7409], ["O", 0.2569, 0.2742, 0.8016], ["O", 0.1603, 0.8365, 0.6386], ["O", 0.601, 0.4124, 0.7282], ["O", 0.0287, 0.0342, 0.6268], ["O", 0.361, 0.3735, 0.9817], ["O", 0.5169, 0.236, 0.9505], ["Ge", 0.5844, 0.5373, 0.857], ["Ge", 0.0356, 0.9081, 0.6577], ["Ge", 0.0045, 0.3111, 0.5832], ["Ta", 0.1662, 0.3556, 0.8443], ["O", 0.3236, 0.3541, 0.8827], ["O", 0.9603, 0.3061, 0.6346], ["O", 0.5407, 0.5687, 0.4658], ["O", 0.7056, 0.7152, 0.4945], ["O", 0.1756, 0.8482, 0.8077], ["O", 0.2938, 0.2091, 0.4976], ["O", 0.2805, 0.1161, 0.684], ["O", 0.7914, 0.9639, 0.7082], ["O", 0.5261, 0.7643, 0.9395], ["O", 0.3015, 0.8999, 0.9705], ["O", 0.5184, 0.6275, 0.5503], ["O", 0.9562, 0.5486, 0.8997], ["O", 0.5357, 0.1867, 0.5282], ["O", 0.0654, 0.7503, 0.8695], ["Ge", 0.5734, 0.0634, 0.5008], ["Ge", 0.4012, 0.2632, 0.5308], ["Ge", 0.5173, 0.9137, 0.7681], ["O", 0.4805, 0.2832, 0.6659], ["Ta", 0.3476, 0.3254, 0.6337], ["Ge", 0.7875, 0.1072, 0.7308], ["O", 0.9588, 0.5176, 0.5018]]}, "definitions": "The barrier for holes is the channel's valence edge less the insulator's, and that for electrons is the insulator's conduction edge less the channel's. By our own rule, the glass's valence edge passes over one filled level for every 20 anions, which in oxides usually puts it 0.2 to 0.7 eV under the highest, and with nitrogen can put it further. Its conduction edge passes over up to as many empty levels that are spread over fewer than ten atoms.", "run_times": ["r²SCAN and HSE06 on the channel's crystal in our DFT code (8 atoms): 44 s on 16 vCPUs (Intel Xeon).", "melt, quench and vibrations of the glass with PET-MAD, 6 runs (107 atoms): 1,189 to 2,142 s each on 4 vCPUs (AMD EPYC, Intel Xeon).", "r²SCAN relaxation of the glass in our DFT code, 6 runs (107 atoms): 182 to 937 s each on 16 vCPUs (AMD EPYC, Intel Xeon).", "levels of the glass in our DFT code, once with HSE06 and twice with dielectric-dependent PBE0, 6 runs (107 atoms): 372 to 772 s each on 16 vCPUs (AMD EPYC, Intel Xeon).", "melt and quench of the insulator on the channel with PET-MAD, 10 runs (230 atoms): 1,084 to 1,915 s each on 16 vCPUs (AMD EPYC).", "r²SCAN relaxation of the stack in our DFT code, 10 runs (230 atoms): 247 to 568 s each on 16 vCPUs (Intel Xeon)."]}